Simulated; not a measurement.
{"formula": "ErPt3", "space_group": "Pm-3m", "property": "relaxed structure and ground state", "method": {"name": "OFR2", "program": "VASP 6.6.1", "in_general": "The crystal is relaxed with density functional theory in VASP, a plane-wave PAW code, using OFR2, a meta-GGA functional that takes the density's Laplacian in place of the orbitals' kinetic energy, with spin. DFT starts from a learned potential's guess (PET-MAD or PET-OMat) where that lies near the starting structure, and from the starting structure too where the guess goes far. A few collinear magnetic orders are tried wherever a moment survives, and the relaxation keeps the starting symmetry unless such an order lowers it. All this is at 0 K, for perfectly ordered crystals, without zero-point energy, spin–orbit coupling, a Hubbard U or long-range dispersion forces. VASP gives the energies, forces and stresses, and our own optimiser moves the atoms and the cell, with the stress corrected for the finite cutoff. In our tests 14 of 17 magnets with up to four atoms gave a result, for 4 to 38 core-hours each, and most larger ones hadn't after three hours on 16 CPUs. Its stress missed its energy's slope by enough to move the volumes of elemental H, Mn and Fe by 4 to 5%, and its forces on Zr were noisy by up to 0.08 eV/Å. Two elements that it doesn't take here converged in it to energies that seem too low by over 0.1 eV per atom, and a compound could do the same.", "caveats": ["Holding 4f in the core can leave false steps in formation energy against La and Lu, which keep it in the valence. We haven't measured them in OFR2. A frozen 4f shell overstates the lanthanides' contraction. In our r²SCAN tests against measured cells, insulators' volumes were typically 2% too large with Pr or Nd and 1 to 2% too small with Dy to Tm, against 0.5% too large with Y, La or Lu.", "In our tests this functional took one or more elements, which it isn't run on, to energies that seem too low by over 0.1 eV per atom. A compound could do the same.", "Our PAW files hold the 4f electrons of Er in the core, as those of a trivalent ion, so its 4f moments and levels are left out unless a method treats that shell by name."]}, "notes": ["Er is calculated as trivalent, with its 4f electrons held in the core, so their moment and levels are left out.", "Holding 4f in the core can leave false steps in formation energy against La and Lu, which keep it in the valence. We haven't measured them in OFR2. A frozen 4f shell overstates the lanthanides' contraction. In our r²SCAN tests against measured cells, insulators' volumes were typically 2% too large with Pr or Nd and 1 to 2% too small with Dy to Tm, against 0.5% too large with Y, La or Lu."], "structure": {"cell": {"a": 4.046}, "sites": [["Er", "1a", 0, 0, 0], ["Pt", "3c", 0, 0.5, 0.5]], "relaxed_in": "OFR2", "starting_structure": "a measured one from the Crystallography Open Database", "before_relaxation": {"space_group": "Pm-3m", "cell": {"a": 4.052}, "sites": [["Er", "1a", 0, 0, 0], ["Pt", "3c", 0, 0.5, 0.5]]}}, "values": {"volume_Å3_per_atom": 16.56, "density_g_per_cm3": 18.87, "formation_energy_eV_per_atom": -1.107, "band_gap_eV": 0.0, "magnetic_order_without_4f_moments": "none"}, "measured": ["Measured at an unlisted temperature: a = 4.052 Å (Erdmann and Keller, Journal of Solid State Chemistry 7, 40, 1973; COD 1524324). The relaxed volume is 0.4% smaller."], "notes_on_the_results": {"notes": ["Relaxed ErPt₃: space group Pm-3m, 4 atoms in the primitive cell, 16.56 Å³ per atom, 18.87 g/cm³", "Neighbours: Er has 12 Pt at 2.86 Å [cuboctahedron]. Pt has 4 Er at 2.86 Å and 8 Pt at 2.86 Å [cuboctahedron].", "Formation energy: −1.107 eV per atom, from hcp Er (space group P6_3/mmc) and fcc Pt (space group Fm-3m).", "Magnetism: no moments. No lower state came from starting with parallel spins. Er's 4f moment is left out, since its 4f electrons are held in the core.", "Band gap (OFR2): none, so it is a metal. The density of states at the Fermi level, averaged over about 0.1 eV, is 0.75 per eV per atom."]}, "run_times": {"this_calculation": ["The learned potential PET-OMat, first guess at the structure, which DFT may not use (4 atoms): 12 s on 4 vCPUs (Intel Xeon).", "VASP, OFR2 single point, 3 runs (4 atoms, light settings): from 42 s (500 k-points) to 84 s (500 k-points, spin-polarised) on 4 vCPUs (AMD EPYC), summing to 3.0 min.", "The learned potential PET-OMat, finite-difference Hessian to precondition DFT's relaxation, 2 runs (4 atoms): 7 to 9 s each on 4 vCPUs.", "VASP, OFR2 relaxation (4 atoms, 250 k-points, 3 steps): 1.7 min on 4 vCPUs (AMD EPYC).", "VASP, OFR2 relaxation (4 atoms, 13×13×13 k-mesh, 3 steps): 1.9 min on 16 vCPUs (AMD EPYC).", "VASP, OFR2 single point with band energies (4 atoms, 686 k-points, bands at 78 k-points): 76 s on 4 vCPUs (AMD EPYC).", "Together these used 56 vCPU-minutes."]}}